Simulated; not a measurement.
{"title": "On β-ZrF₄(-111), Ga(NMe₂)₃ hands one NMe₂ to one Zr atom, and leaves with one of the surface's halogen atoms", "sort": "barrier of a ligand exchange", "process": "A model of a step in thermal atomic layer etching. Materials and reagents are varied systematically, so this pair needn't be a known or workable etch.", "equation": "F* + Ga(NMe₂)₃ → NMe₂* + GaF(NMe₂)₂", "notation": "A star marks what is bound to the surface. Each gas is the one written molecule, though some would condense or form dimers, as those of Al and Ga do strongly. NMe₂ is dimethylamide.", "surface": "β-ZrF₄(-111). The reacting atom is one of the top Zr atoms, chosen for its low coordination. It starts with 6 F as neighbours, of which 1 F is terminal. Only paths that hand the ligand to that atom were searched.", "series": [{"series": "On fluorides and fluorinated surfaces, Ga(NMe₂)₃ hands one NMe₂ to a metal atom, and leaves with one of the surface's halogen atoms", "what_changes": "the surface", "here": "β-ZrF₄(-111)"}, {"series": "On surfaces of ZrF₄, Ga(NMe₂)₃ hands one NMe₂ to a metal atom, and leaves with one of the surface's halogen atoms", "what_changes": "the face or the site", "here": "β-ZrF₄(-111)"}, {"series": "On β-ZrF₄(-111), GaL₃ hands one L to one Zr atom, and leaves with one of the surface's halogen atoms", "what_changes": "the ligand L", "here": "NMe₂"}], "method": {"slab": "The slab was cut from the crystal, at r²SCAN+rVV10's lattice, as a stoichiometric and nonpolar one whose ending the learned potential PET-MAD chose. Both its sides were relaxed in r²SCAN+rVV10 before its lowest atoms were held. For this record DFT relaxed all but the 40 held atoms of the slab's 135 (Zr₂₇F₁₀₈), in a periodic cell of 12.59 by 15.35 Å at 112° (1.80 nm²) that is 27.5 Å high.", "dft": "Plane-wave PAW DFT, with a cutoff of 570 eV (around which the plane waves fade out), the Γ point alone, Gaussian smearing of 0.02 eV and a dipole correction. Each gas is one molecule in a box, at the same cutoff. Structures were converged on r²SCAN+rVV10's own forces, to 0.03 eV/Å unless a doubt says otherwise, by our optimiser, in which a learned potential only chooses the next point. Each energy is then a single point with a search for lower electronic states, magnetic ones included. The values in HSE06-D3(BJ), rev-vdW-DF2 and RPBE are such single points on r²SCAN+rVV10's structures, and not those methods' own minima or saddles. RPBE has no dispersion term, so can put a state that dispersion binds, as it does a large adsorbed molecule, far too high.", "search": "Paths were searched with the potential PET-MAD (PET-MAD-S 1.6, learned from r²SCAN without spin), with D3(BJ) added. From 45 choices of reacting atoms it relaxed 282 poses with the bonds half made, tried to climb from 56 of them to saddles, and drove the bonds from 20 other starts, and found 35 paths, repeats included. The choices were of these sorts: Ga goes to a terminal F of the same Zr atom; Ga goes to a terminal F that isn't bonded to that Zr atom; Ga goes to a bridging F of the same Zr atom. 5 of the lowest paths were then tried in the DFT run that gave the path that was first chosen. Each saddle has a negative curvature in DFT, and was followed down on both sides. A lower path, or another reaction altogether, may exist. Any barrier between the gas and the path's start wasn't searched for in DFT. Where a path's products lie above its saddle, it was ranked mostly by their energy in the potential. The potential also searched for deeper bound states, from about 30 starts in which the ligand had already passed. In r²SCAN+rVV10, none had a rise to the products over 0.1 eV above the path's largest. DFT relaxed the adsorbed complex from a given start, which one of this case's own DFT runs had met and passed over.", "zero_point_terms": "They are harmonic, from the vibrations of 19 atoms at and around the reacting bonds, with all the others held. None is given for a value whose free molecule isn't wholly among those atoms.", "warnings": "The optimiser's points go through the program's interface for dynamics, which can warn of a trajectory's energy whenever the search jumps to an unrelated structure. A real change of electronic state at a given structure shows against its single point, and is then listed as a doubt."}, "known_errors": ["This sort missed our check against the temperatures at which chlorosilanes begin to exchange Cl for F on fluoride powders, which tests only an order. Over 14 cases, the path's highest point over the free reagent in r²SCAN+rVV10 put 16 of 22 like pairs (73%) in the measured order, where the mark was 75% and chance gives 50%. No other reagent or sort of surface was tested. Si(CH₃)₄, which doesn't react, lay above SiCl₄ on 5 of the 5 fluorides that have both values, where the mark was 5 of 6. No single step's measured barrier was found.", "A search with twice the effort and another seed led DFT to a highest saddle or a product over 0.1 eV lower in 8 of 28 repeated cases (by up to 1.19 eV), and to another sort of outcome in 3. On bare oxides alone, it found a lower one in 4 of 7. A finer k-mesh changed 14 cases' energies by 0.003 eV on average (0.4% of their mean size), and by at most 0.01.", "Molecules and crystals passed our check of the changes between like cases, against measured or tabulated enthalpies, which include the vibrations that these energies lack. r²SCAN+rVV10's mean errors, with their shares of the enthalpies' mean size, were 0.17 eV (5%) for 19 sublimations of halides, 0.10 eV (9%) for 13 gaseous dimers and adducts, 0.31 eV (33%) for 9 gas reactions that each exchange two to four F for Cl (half of it from InF₃ alone) and 0.33 eV (35%) for 4 reactions that form gaseous acetylacetonates. In the first two groups its values mostly lie above the enthalpies. On r²SCAN+rVV10's structures the four shares were 4, 8, 50 and 52% in HSE06-D3(BJ); 11, 10, 39 and 46% in rev-vdW-DF2; 43, 42, 41 and 53% in RPBE; 4, 5, 35 and 24% in ωB97M-V.", "Energies are electronic ones, extrapolated to no smearing, with no zero-point, thermal or entropy terms and no spin–orbit coupling. They hold for this slab and coverage, and the slab's size wasn't varied for this case."], "reacting_bonds": {"site_and_mechanism": "Ga goes to a terminal F of the same Zr atom", "bonds_to_form": ["N146–Zr17", "Ga136–F112"], "bonds_to_break": ["Ga136–N146"], "bonds_free_to_break_or_stay": ["F112–Zr17"]}, "outcome": "One saddle was found on the path. The step's largest rise is from the adsorbed complex to the products apart. ", "values": [{"quantity": "barrier", "definition": "The energy of the saddle less that of the adsorbed complex. The path itself starts 0.29 eV above the latter, and no barrier between those two was calculated.", "eV": {"r²SCAN+rVV10": 0.71, "HSE06-D3(BJ)": 0.82, "rev-vdW-DF2": 0.8, "RPBE": 1.05}, "agreement": "The slab's 3 methods with dispersion span 0.11 eV, or 15% of r²SCAN+rVV10's value.", "zero_point_term_to_add_eV": {"r²SCAN+rVV10": -0.04}}, {"quantity": "saddle's energy from the gas", "definition": "The energy of the saddle less that of the reactants apart. It's negative where the saddle lies below the gas's level.", "eV": {"r²SCAN+rVV10": -1.35, "HSE06-D3(BJ)": -1.03, "rev-vdW-DF2": -0.82, "RPBE": 1.14}, "agreement": "The slab's 3 methods with dispersion agree on the sign, and span 0.53 eV, or 39% of r²SCAN+rVV10's value. RPBE, without dispersion, has the opposite sign to r²SCAN+rVV10."}, {"quantity": "reverse barrier", "definition": "The energy of the saddle less that of the path's end.", "eV": {"r²SCAN+rVV10": 0.24, "HSE06-D3(BJ)": 0.32, "rev-vdW-DF2": 0.24, "RPBE": 0.45}, "agreement": "The slab's 3 methods with dispersion span 0.08 eV, or 33% of r²SCAN+rVV10's value.", "zero_point_term_to_add_eV": {"r²SCAN+rVV10": 0.01}}, {"quantity": "largest rise", "definition": "Each method's own largest rise from one state to a later one, between the reactants and the products, among the states that it calculated. In r²SCAN+rVV10 it's from the adsorbed complex to the products apart.", "eV": {"r²SCAN+rVV10": 2.11, "HSE06-D3(BJ)": 1.91, "rev-vdW-DF2": 1.7, "RPBE": 1.14}, "agreement": "The slab's 3 methods with dispersion span 0.41 eV, or 19% of r²SCAN+rVV10's value."}, {"quantity": "adsorption energy", "definition": "The energy of the adsorbed complex less that of the reactants apart. It's negative where the gas binds. That state is a chemically bound adduct, with Ga136–F112 formed. Only places near the reacting sites were searched.", "eV": {"r²SCAN+rVV10": -2.06, "HSE06-D3(BJ)": -1.86, "rev-vdW-DF2": -1.62, "RPBE": 0.09}, "agreement": "The slab's 3 methods with dispersion agree on the sign, and span 0.44 eV, or 21% of r²SCAN+rVV10's value. RPBE, without dispersion, has the opposite sign to r²SCAN+rVV10."}, {"quantity": "reaction energy", "definition": "The energy of the products apart less that of the reactants apart. It's negative where the step releases energy. The surface after was relaxed from this path's end, and may not be in its lowest form.", "eV": {"r²SCAN+rVV10": 0.06, "HSE06-D3(BJ)": 0.05, "rev-vdW-DF2": 0.08, "RPBE": 0.17}, "agreement": "The slab's 3 methods with dispersion agree on the sign, and span 0.03 eV. RPBE, without dispersion, has the same sign as r²SCAN+rVV10."}, {"quantity": "reaction energy before anything leaves", "definition": "The energy of the path's end less that of the reactants apart.", "eV": {"r²SCAN+rVV10": -1.59, "HSE06-D3(BJ)": -1.35, "rev-vdW-DF2": -1.06, "RPBE": 0.68}, "agreement": "The slab's 3 methods with dispersion agree on the sign, and span 0.53 eV, or 33% of r²SCAN+rVV10's value. RPBE, without dispersion, has the opposite sign to r²SCAN+rVV10."}, {"quantity": "desorption energy of what leaves", "definition": "The energy of the products apart less that of the path's end. It includes the surface's relaxation afterwards, and no barrier to it was searched for.", "eV": {"r²SCAN+rVV10": 1.64, "HSE06-D3(BJ)": 1.4, "rev-vdW-DF2": 1.14, "RPBE": -0.51}, "agreement": "The slab's 3 methods with dispersion agree on the sign, and span 0.50 eV, or 30% of r²SCAN+rVV10's value. RPBE, without dispersion, has the opposite sign to r²SCAN+rVV10."}], "rate_constants": {"about": "log₁₀ of rates in s⁻¹ over one saddle at one site, by harmonic transition-state theory. Each takes its method's energies, and r²SCAN+rVV10's quantum vibrations of the atoms that the zero-point terms cover, with those under 50 cm⁻¹ raised to that. The spread is that of the methods with dispersion. It isn't the whole error, since tunnelling, other paths, anharmonic motion and the other atoms' entropy are left out. None is given where a barrier is too low for the theory, or from a molecule that the method binds by under 3kT. They haven't been checked against measurements, and aren't rates of growth or etching.", "tables": [{"of": "From the adsorbed complex over the saddle. The molecule can desorb instead, so this doesn't rank gases by how readily they react. The products lie above this saddle, so the whole step can be far slower.", "rates": [{"celsius": 150, "log10_per_second": {"r²SCAN+rVV10": 5.1, "HSE06-D3(BJ)": 3.7, "rev-vdW-DF2": 4.0, "RPBE": null}, "spread_in_decades": 1.4}, {"celsius": 250, "log10_per_second": {"r²SCAN+rVV10": 6.6, "HSE06-D3(BJ)": 5.5, "rev-vdW-DF2": 5.8, "RPBE": null}, "spread_in_decades": 1.1}, {"celsius": 350, "log10_per_second": {"r²SCAN+rVV10": 7.7, "HSE06-D3(BJ)": 6.8, "rev-vdW-DF2": 7.0, "RPBE": null}, "spread_in_decades": 0.9}]}, {"of": "Backwards from the path's end over the saddle. The molecule can desorb instead, so this doesn't rank gases by how readily they react.", "rates": [{"celsius": 150, "log10_per_second": {"r²SCAN+rVV10": 9.4, "HSE06-D3(BJ)": 8.4, "rev-vdW-DF2": 9.4, "RPBE": null}, "spread_in_decades": 1.0}, {"celsius": 250, "log10_per_second": {"r²SCAN+rVV10": 10.0, "HSE06-D3(BJ)": 9.2, "rev-vdW-DF2": 10.0, "RPBE": null}, "spread_in_decades": 0.8}, {"celsius": 350, "log10_per_second": {"r²SCAN+rVV10": 10.4, "HSE06-D3(BJ)": 9.7, "rev-vdW-DF2": 10.4, "RPBE": null}, "spread_in_decades": 0.7}]}]}, "notes": ["The bond Ga136–F112 is already made at the path's start, so the reagent is chemically bound there, and any barrier to that bond's forming is unknown."], "states": {"about": "All of these are r²SCAN+rVV10's, unless a key names another method. An atom's number is its place in the cell, and a bonded neighbour is any atom within about 1.3 times the sum of the covalent radii, which at a saddle can be a mere contact. Energies count from the surface before the step, with any arriving gas far away. An imaginary wavenumber is from DFT's curvature along a direction that the optimiser's model gave, so its size is a lower limit. A slab's gap and edges are those of the whole thin slab at its k-points, surface states and underside included, so they aren't the material's own. Where a molecule has no bound empty level, its LUMO is a state of its box. The dipole is the whole cell's, and is positive where its positive end is on top.", "in_order": [{"state": "the surface before the step", "is": "a minimum", "lengths_Å": {"F112–Zr17": 1.88}, "bonded_neighbours_Å": {"Zr17": "F112 1.88, F49 1.99, F70 2.06, F61 2.09, F73 2.10, F77 2.11", "F112": "Zr17 1.88"}, "bader_charges_e": {"Zr17": 2.89, "F112": -0.66}, "gap_eV": {"r²SCAN+rVV10": 5.53, "HSE06-D3(BJ)": 7.03}, "band_edges_from_the_vacuum_eV": {"r²SCAN+rVV10": {"highest_filled": -10.1, "lowest_empty": -4.57}, "HSE06-D3(BJ)": {"highest_filled": -11.23, "lowest_empty": -4.21}}, "dipole_e_Å": 0.5}, {"state": "the arriving gas", "is": "a molecule of GaC₆H₁₈N₃", "lengths_Å": {"Ga136–N146": 1.81}, "bonded_neighbours_Å": {"Ga136": "N137 1.81, N146 1.81, N155 1.81", "N146": "C148 1.44, C147 1.44, Ga136 1.81"}, "bader_charges_e": {"Ga136": 1.65, "N146": -1.27}, "homo_lumo_gap_eV": {"r²SCAN+rVV10": 4.29, "HSE06-D3(BJ)": 4.8}}, {"state": "the adsorbed complex", "is": "a minimum off the path, the lowest that was found with the gas whole, which may lie at another site", "energy_eV": -2.06, "lengths_Å": {"Ga136–N146": 1.93, "N146–Zr17": 2.35, "Ga136–F112": 1.99}, "bonded_neighbours_Å": {"Zr17": "F49 2.07, F70 2.12, F112 2.12, F77 2.16, F61 2.19, F73 2.20, N146 2.35, N155 2.51", "F112": "Ga136 1.99, Zr17 2.12", "Ga136": "N137 1.80, N155 1.90, N146 1.93, F112 1.99", "N146": "C147 1.47, C148 1.48, Ga136 1.93, Zr17 2.35"}, "bader_charges_e": {"Zr17": 2.8, "F112": -0.75, "Ga136": 1.73, "N146": -1.25, "sum over the atoms from the gas": 0.32}, "gap_eV": {"r²SCAN+rVV10": 2.01, "HSE06-D3(BJ)": 3.06}, "dipole_e_Å": 1.68, "other_bonds_since_the_reactants": "Zr17–N155 formed"}, {"state": "the path's start", "is": "a minimum", "energy_eV": -1.77, "lengths_Å": {"N146–Zr17": 2.31, "Ga136–F112": 1.94, "Ga136–N146": 2.0, "F112–Zr17": 2.1}, "other_bonds_since_the_reactants": "Zr10–N155 formed, and Zr5–F49 parted"}, {"state": "the saddle", "is": "a saddle", "energy_eV": -1.35, "lengths_Å": {"N146–Zr17": 2.09, "Ga136–F112": 1.87, "Ga136–N146": 2.78, "F112–Zr17": 2.17}, "angles_deg": {"Ga136–N146–Zr17": 85, "F112–Zr17–N146": 75, "N146–Ga136–F112": 64, "Zr17–F112–Ga136": 110}, "imaginary_wavenumber_per_cm": 77, "bonded_neighbours_Å": {"Zr17": "F49 2.00, F61 2.14, F77 2.14, F70 2.16, F73 2.16, F112 2.17, N146 2.09", "F112": "Ga136 1.87, Zr17 2.17", "Ga136": "N137 1.81, N155 1.92, F112 1.87, F110 2.05", "N146": "C147 1.46, C148 1.47, Zr17 2.09"}, "bader_charges_e": {"Zr17": 2.78, "F112": -0.75, "Ga136": 1.81, "N146": -1.23}, "gap_eV": {"r²SCAN+rVV10": 2.04, "HSE06-D3(BJ)": 3.08}, "dipole_e_Å": 1.74, "other_bonds_since_the_reactants": "Zr10–N155 and F110–Ga136 formed"}, {"state": "the path's end", "is": "a minimum", "energy_eV": -1.59, "lengths_Å": {"N146–Zr17": 2.0, "Ga136–F112": 1.85, "Ga136–N146": 4.03, "F112–Zr17": 2.21}, "bonded_neighbours_Å": {"Zr17": "N146 2.00, F49 2.10, F70 2.14, F77 2.14, F61 2.16, F112 2.21, F73 2.24, C148 2.76", "F112": "Ga136 1.85, Zr17 2.21", "Ga136": "N137 1.80, N155 1.91, F112 1.85, F110 1.92", "N146": "C147 1.44, C148 1.45, Zr17 2.00"}, "bader_charges_e": {"Zr17": 2.74, "F112": -0.77, "Ga136": 1.85, "N146": -1.21}, "gap_eV": {"r²SCAN+rVV10": 2.3, "HSE06-D3(BJ)": 3.36}, "dipole_e_Å": 1.84, "other_bonds_since_the_reactants": "Zr10–N155, Zr17–C148 and F110–Ga136 formed, and Zr10–F115 parted"}, {"state": "the surface after the step", "is": "a minimum", "lengths_Å": {"N146–Zr17": 1.98}, "bonded_neighbours_Å": {"Zr17": "N146 1.98, F49 2.03, F70 2.09, F73 2.10, F61 2.14, F77 2.16", "N146": "C148 1.45, C147 1.46, Zr17 1.98"}, "bader_charges_e": {"Zr17": 2.73, "N146": -1.24}, "gap_eV": {"r²SCAN+rVV10": 2.62, "HSE06-D3(BJ)": 3.63}, "band_edges_from_the_vacuum_eV": {"r²SCAN+rVV10": {"highest_filled": -6.55, "lowest_empty": -3.93}, "HSE06-D3(BJ)": {"highest_filled": -7.2, "lowest_empty": -3.57}}, "dipole_e_Å": 1.14}, {"state": "the leaving gas", "is": "a molecule of GaC₄H₁₂N₂F", "lengths_Å": {"Ga136–F112": 1.76}, "bonded_neighbours_Å": {"F112": "Ga136 1.76", "Ga136": "F112 1.76, N155 1.79, N137 1.79"}, "bader_charges_e": {"F112": -0.75, "Ga136": 1.75}, "homo_lumo_gap_eV": {"r²SCAN+rVV10": 4.15, "HSE06-D3(BJ)": 4.95}}]}, "structures": {"about": "Positions in Å of the reacting groups and the atoms that hold them, with the vacuum along +z. The minima and saddles are r²SCAN+rVV10's. The slab is periodic in its plane, so two bonded atoms may be printed a cell apart.", "the path's start": "Zr10 4.09 5.72 14.21; Zr17 1.26 2.79 14.84; F49 -0.22 1.62 15.18; F61 -0.20 4.27 14.34; F70 2.50 1.14 14.32; F73 3.01 3.91 14.38; F77 0.95 2.71 12.78; F110 2.93 6.36 15.60; F112 1.30 4.37 16.23; Ga136 2.96 4.07 17.19; N137 2.58 4.66 18.88; C138 3.35 4.20 20.01; C139 1.26 5.11 19.26; H140 4.32 3.81 19.69; H141 2.84 3.39 20.56; H142 3.54 5.01 20.73; H143 1.33 5.94 19.97; H144 0.67 4.32 19.75; H145 0.70 5.46 18.39; N146 2.35 2.20 16.79; C147 3.34 1.12 16.90; C148 1.27 1.91 17.78; H149 4.18 1.29 16.23; H150 2.88 0.15 16.65; H151 3.73 1.05 17.92; H152 1.67 1.91 18.80; H153 0.83 0.94 17.56; H154 0.49 2.67 17.73; N155 4.64 4.69 16.41; C156 5.11 5.74 17.35; C157 5.67 3.63 16.39; H158 6.11 6.07 17.07; H159 5.17 5.36 18.37; H160 4.43 6.59 17.35; H161 6.63 4.07 16.08; H162 5.41 2.85 15.68; H163 5.82 3.19 17.38", "the saddle": "Zr10 4.09 5.65 14.14; Zr17 1.13 2.75 14.86; F49 -0.50 1.59 14.83; F61 -0.31 4.22 14.28; F70 2.57 1.21 14.39; F73 2.86 3.95 14.35; F77 0.93 2.68 12.72; F110 2.99 6.31 15.73; F112 1.15 4.55 16.06; Ga136 2.78 4.69 16.97; N137 2.34 5.12 18.67; C138 3.00 4.57 19.83; C139 1.05 5.71 18.98; H140 3.92 4.06 19.56; H141 2.37 3.84 20.36; H142 3.26 5.36 20.55; H143 1.17 6.55 19.68; H144 0.36 4.99 19.45; H145 0.57 6.09 18.08; N146 1.73 2.13 16.76; C147 2.53 0.99 17.19; C148 0.60 2.31 17.68; H149 3.44 0.89 16.60; H150 1.97 0.05 17.10; H151 2.83 1.11 18.24; H152 0.94 2.69 18.65; H153 0.08 1.36 17.83; H154 -0.13 3.03 17.29; N155 4.57 4.51 16.31; C156 5.41 5.33 17.22; C157 5.11 3.15 16.29; H158 6.45 5.32 16.87; H159 5.41 4.92 18.23; H160 5.07 6.36 17.25; H161 6.14 3.16 15.91; H162 4.52 2.52 15.64; H163 5.14 2.72 17.30", "the path's end": "Zr10 4.05 5.55 14.09; Zr17 1.03 2.61 14.93; F49 -0.78 1.58 14.64; F61 -0.24 4.30 14.49; F70 2.56 1.20 14.41; F73 2.74 3.95 14.38; F77 0.83 2.63 12.80; F110 2.93 6.40 15.64; F112 1.37 4.19 16.43; Ga136 2.83 5.12 17.08; N137 2.36 5.65 18.73; C138 3.20 6.48 19.58; C139 0.97 5.67 19.14; H140 4.24 6.44 19.26; H141 3.16 6.12 20.62; H142 2.89 7.53 19.58; H143 0.56 6.69 19.14; H144 0.87 5.28 20.16; H145 0.36 5.05 18.48; N146 1.15 1.50 16.59; C147 1.73 0.26 17.04; C148 0.02 1.92 17.40; H149 2.57 -0.03 16.42; H150 1.00 -0.56 17.00; H151 2.08 0.35 18.08; H152 0.34 2.27 18.39; H153 -0.71 1.11 17.51; H154 -0.52 2.76 16.94; N155 4.49 4.52 16.35; C156 5.59 5.15 17.12; C157 4.70 3.07 16.41; H158 6.55 4.92 16.65; H159 5.61 4.75 18.14; H160 5.48 6.23 17.16; H161 5.67 2.81 15.97; H162 3.93 2.54 15.86; H163 4.70 2.72 17.45"}, "run_times": ["search for a molecule's low forms with the learned potential OrbMol-v2, 2 runs (20 to 28 atoms): 96 to 105 s each on 8 vCPUs (AMD EPYC, Intel Xeon).", "search for the step's paths with the learned potential PET-MAD and D3(BJ) (163 atoms): 11,981 s on 16 vCPUs (Intel Xeon).", "r²SCAN+rVV10 relaxation, with the learned potential PET-MAD choosing the steps, 19 runs (135 to 163 atoms): 48 to 787 s each on 16 vCPUs (AMD EPYC, AMD EPYC 9755, Intel Xeon, Intel Xeon 6975P-C).", "r²SCAN+rVV10 single point, with a search for lower electronic states, 25 runs (135 to 163 atoms): 111 to 493 s each on 16 vCPUs (AMD EPYC, AMD EPYC 9755, Intel Xeon, Intel Xeon 6975P-C).", "r²SCAN+rVV10 relaxation of a molecule in the DFT code, with the learned potential PET-MAD choosing the steps (28 atoms): 31 s on 16 vCPUs (AMD EPYC).", "r²SCAN+rVV10 single point of a molecule in the DFT code, with a search for lower electronic states, 3 runs (20 to 28 atoms): 36 to 55 s each on 16 vCPUs (AMD EPYC, Intel Xeon).", "r²SCAN+rVV10 search for saddles and their ends in the DFT code, with the learned potential PET-MAD choosing the steps (163 atoms): 6,386 s on 16 vCPUs (AMD EPYC).", "r²SCAN+rVV10 relaxation of a molecule in the DFT code, with the learned potential PET-MAD choosing the steps, 2 runs (20 atoms): 36 to 90 s each on 8 vCPUs (AMD EPYC, AMD EPYC 9755).", "r²SCAN+rVV10 single point of a molecule in the DFT code, with a search for lower electronic states, 2 runs (20 atoms): 37 to 59 s each on 8 vCPUs (AMD EPYC, AMD EPYC 9755).", "rev-vdW-DF2 single point of a molecule in the DFT code, with a search for lower electronic states, 3 runs (20 to 28 atoms): 24 to 44 s each on 16 vCPUs (AMD EPYC, Intel Xeon).", "RPBE single point of a molecule in the DFT code, with a search for lower electronic states, 3 runs (20 to 28 atoms): 15 to 16 s each on 16 vCPUs (AMD EPYC).", "HSE06-D3(BJ) single point of a molecule in the DFT code, with a search for lower electronic states, 3 runs (20 to 28 atoms): 10 to 15 s each on one H200.", "rev-vdW-DF2 single point of a molecule in the DFT code, with a search for lower electronic states (20 atoms): 36 s on 8 vCPUs (AMD EPYC).", "RPBE single point of a molecule in the DFT code, with a search for lower electronic states (20 atoms): 24 s on 8 vCPUs (AMD EPYC).", "HSE06-D3(BJ) single point of a molecule in the DFT code, with a search for lower electronic states (20 atoms): 16 s on one H100.", "rev-vdW-DF2 single point, with a search for lower electronic states, 4 runs (135 to 163 atoms): 48 to 165 s each on 16 vCPUs (AMD EPYC, AMD EPYC 9755, Intel Xeon).", "RPBE single point, with a search for lower electronic states, 4 runs (135 to 163 atoms): 36 to 120 s each on 16 vCPUs (AMD EPYC, Intel Xeon 6975P-C).", "HSE06-D3(BJ) single point, with a search for lower electronic states (135 atoms): 883 s on 16 vCPUs (Intel Xeon).", "rev-vdW-DF2 single points on 4 structures in the DFT code, with a search for lower electronic states, 2 runs (163 atoms): 486 to 536 s each on 16 vCPUs (AMD EPYC 9755, Intel Xeon 6975P-C).", "RPBE single points on 4 structures in the DFT code, with a search for lower electronic states, 2 runs (163 atoms): 457 to 479 s each on 16 vCPUs (AMD EPYC 9755, Intel Xeon 6975P-C).", "HSE06-D3(BJ) single points on 4 structures in the DFT code, with a search for lower electronic states, 2 runs (163 atoms): 102 to 123 s each on one H100.", "r²SCAN+rVV10 force constants by finite differences in the DFT code, 11 runs (28 to 163 atoms): 405 to 3,333 s each on 16 vCPUs (AMD EPYC, AMD EPYC 9755, Intel Xeon, Intel Xeon 6975P-C).", "r²SCAN+rVV10 force constants by finite differences in the DFT code (20 atoms): 163 s on 8 vCPUs (AMD EPYC).", "search for bound states with the learned potential PET-MAD and D3(BJ), 2 runs (163 atoms): 632 to 839 s each on 16 vCPUs (AMD EPYC).", "HSE06-D3(BJ) single point, with a search for lower electronic states, 2 runs (143 to 163 atoms): 29 to 32 s each on one H100.", "ωB97M-V single point, with a search for lower electronic states, 3 runs (135 to 163 atoms): 58 to 66 s each on one H100.", "r²SCAN+rVV10 search for a saddle and its ends in the DFT code, with the learned potential PET-MAD choosing the steps (163 atoms): 1,402 s on 16 vCPUs (AMD EPYC 9755).", "HSE06-D3(BJ) single point, with a search for lower electronic states (135 atoms): 21 s on one H200.", "search for low forms with the learned potential PET-MAD and D3(BJ) (143 atoms): 2,457 s on 16 vCPUs (AMD EPYC).", "r²SCAN+rVV10 relaxation of a molecule in the DFT code, with the learned potential OrbMol-v2 choosing the steps, 2 runs (20 to 28 atoms): 26 to 39 s each on 16 vCPUs (AMD EPYC).", "ωB97M-V single point of a molecule in the DFT code, with a search for lower electronic states, 2 runs (20 to 28 atoms): 17 to 29 s each on one H200."]}